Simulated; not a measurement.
{"formula": "ZrCo2Zn20", "space_group": "Fd-3m", "property": "Bader charges", "method": {"name": "r²SCAN, with Bader's analysis of the density", "program": "our DFT code", "known_error": "In our tests on over 100 crystals, our DFT code's and VASP's mean charges of an element differed by 0.01 e in the median, and by about 0.3 e at most, in perchlorates, where our DFT code's match a calculation with all the electrons."}, "notes": ["Sites are numbered by element in the order of the structure's list, and are given only where an element's atoms differ by 0.05 e or more.", "A Bader charge is not an oxidation state: in a salt it's usually smaller, and in an alloy it also counts how the atoms share the space.", "Our own script averages the atoms' charges, and gives any maximum of the density on a bond between two like atoms of a non-metal or metalloid to those atoms.", "Electrons between the atoms, as in an electride, count as an atom's unless the density has a maximum there."], "values": {"mean_charges_e": {"Zr": 1.42, "Co": -0.43, "Zn": -0.03}, "charges_of_unlike_sites_e": {"Zn1": -0.12, "Zn2": 0.04, "Zn3": -0.05}, "mean_basin_volumes_Å3": {"Zr": 15.3, "Co": 12.5, "Zn": 14.0}}, "structure": {"origin_choice": 2, "cell": {"a": 13.699}, "sites": [["Zr", "8a", 0.125, 0.125, 0.125], ["Co", "16d", 0.5, 0.5, 0.5], ["Zn", "16c", 0, 0, 0], ["Zn", "48f", 0.4885, 0.125, 0.125], ["Zn", "96g", 0.0595, 0.0595, 0.3246]], "relaxed_in": "r²SCAN", "starting_structure": "a calculated one from the Materials Project"}, "ground_state": {"method": "r²SCAN", "program": "our DFT code", "energy_above_hull_meV_per_atom": 0, "magnetic_order": "none"}, "run_times": {"this_property": ["Our DFT code, r²SCAN single point with Bader charges (46 atoms, 5×5×5 k-mesh): 33 s on 16 vCPUs (AMD EPYC)."]}}